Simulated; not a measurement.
{"formula": "Mg2HgZnS4", "space_group": "I-42m", "property": "point defect", "of": {"defect": "Hg vacancy"}, "method": {"name": "r²SCAN supercell at one k-point, searched from several starting structures in PBEsol, corrected for its size, and set against HSE06's band edges", "program": "VASP 6.6.1, with our DFT code for the band edges and the permittivity, and pydefect 0.10.1 for the correction", "known_error": "This sort of defect wasn't checked systematically, but donors' levels deeper than 0.1 eV were 0.4 eV from measured ones on average, and anion vacancies' 0.6 eV, and localised holes were up to 0.8 eV too deep; formation energies were 0.5 eV off for Schottky and Frenkel pairs, nearly all in halides, and a like calculation of neutral oxygen vacancies was 0.8 eV off."}, "notes": ["Charges from +4 to −2 were calculated, in a supercell of 48 atoms whose images lie 10.6 Å apart. There, at one mean-value k-point, away from Γ, VASP relaxed 31 defect structures with PBEsol, and then, with r²SCAN, the best at each charge that the defect held. A relaxation stops, often at its first step in the second functional, once it is predicted to gain under 4 meV more in the first or 8 meV in the second, and that gain is counted. One that runs out of steps may have up to 50 meV left. The size correction (after Kumagai and Oba) uses a static permittivity of 9.2 to 9.3 by axis.", "The remaining notes are on the crystal's structure and ground state.", "The gap in r²SCAN is typically 20 to 30% too narrow, by our tests."], "caution": "Some of these results are doubtful; see the notes after them.", "structure": {"cell": {"a": 5.691, "c": 11.155}, "sites": [["Mg", "4d", 0, 0.5, 0.25], ["Hg", "2a", 0, 0, 0], ["Zn", "2b", 0, 0, 0.5], ["S", "8i", 0.2326, 0.2326, 0.374]], "relaxed_in": "r²SCAN", "starting_structure": "a calculated one from the Alexandria database"}, "values": {"host_band_gap_eV": 2.79, "stable_charges": [3, 2, -1, -2], "transition_levels": [{"charges": "+3/+2", "above_valence_band_eV": 0.1, "below_conduction_band_eV": 2.69}, {"charges": "+2/-1", "above_valence_band_eV": null, "below_conduction_band_eV": null}, {"charges": "-1/-2", "above_valence_band_eV": 1.62, "below_conduction_band_eV": 1.17, "kind": "hole localised at the defect"}], "formation_energy_with_fermi_level_at_valence_band_top_eV": {"+4": 1.2, "+3": 1.06, "+2": 1.15, "0": 3.19, "-1": 3.54, "-2": 5.16}, "formation_energy_with_fermi_level_in_mid_gap_eV": 2.14, "growth_for_these_energies": {"favours_the_defect": "most", "chemical_potentials_from_elements_at_0_K_eV": {"Hg": -0.48}, "in_equilibrium_with": ["the phases into which the crystal would decompose, in its place", "elemental S", "solid HgS from the Materials Project"]}, "opposite_growth": {"chemical_potentials_from_elements_at_0_K_eV": {"Hg": 0.0}, "in_equilibrium_with": ["the phases into which the crystal would decompose, in its place", "elemental Hg"], "adds_to_formation_energy_eV": 0.48}, "unpaired_electrons": {"+3": 1, "+2": 0, "-1": 1, "-2": 0}, "capture_of_a_carrier": {"charge_before": -1, "captures": "electron", "zero_phonon_line_eV": 1.17, "relaxation_energy_eV": 0.54, "mean_phonon_energy_meV": 31, "huang_rhys_factor": 17.2, "classical_barrier_to_nonradiative_capture_eV": 0.19, "emission_peak_if_radiative_eV": 0.63, "emission_width_at_300_K_eV": 0.42}}, "ground_state": {"method": "r²SCAN", "program": "our DFT code", "energy_above_hull_meV_per_atom": 29, "magnetic_order": "none"}, "notes_on_the_results": {"notes": ["Aligned by the mean electrostatic potential, HSE06's valence-band top lies 0.43 eV below r²SCAN's, and its conduction-band bottom 0.18 eV above r²SCAN's, whose gap is 2.18 eV with the supercell's settings. These values leave out spin–orbit coupling, which hardly changes the ground state's gap. Unless it is said below, a deep level stays put while those edges move, so its depth changes by that edge's shift.", "The level (+2/−1) isn't settled, since if the localised hole comes out too deep, it comes out too near the valence band. The crossing (+2/−2) doesn't depend on that, and lies 1.00 eV above the valence-band top. At the level (−1/−2) the hole is localised on a single S (one with 2 Mg and 1 Zn neighbours). Its energy is taken from the orbital that it empties, in the distorted cell with that orbital filled, since r²SCAN would spread it out, and moves with the valence-band top from r²SCAN to HSE06.", "At a charge of −2, its 4 nearest S (at first 2.57 Å away) move about 0.1 Å inwards. At a charge of +2, one S atom nearby moves 2.6 Å, into the empty site, and then has 2 S at 2.10 Å. At a charge of +3, with one unpaired electron and 78% of the atoms' spin on two S, one S atom nearby moves 2.7 Å, into the empty site, and then has 2 S at 2.08 Å. At a charge of −1 the defect has the localised hole. 72% of its orbital is on one S, with 6% on another S nearby. The first S's bond to Zn, of 2.26 Å, lengthens by 0.11 Å, and its 2 bonds to Mg, of 2.38 Å, lengthen by 0.11 Å. The S moves 0.27 Å relative to those neighbours.", "At a charge of +4 it or the atoms near it can rearrange, but the best such structure that was found misses being stable by 0.15 eV where it comes nearest: one S atom nearby moves 2.3 Å, into the empty site, and then has 2 S at 1.98 to 2.11 Å, while one other S atom moves 2.1 Å towards the site, and 4 atoms have between them formed 3 S–S bonds of 1.98 to 2.11 Å.", "These energies put the crystal 29 meV per atom above its competing phases of other formulas, which is within the functional's error, so it is taken as level with them, which narrows the chemical potentials' range or fixes them.", "At a charge of −1 the defect can capture an electron from the conduction-band bottom, which frees 1.17 eV. The atoms then move, by 3.4 amu^½ Å in mass-weighted distance, and give 0.54 eV to phonons, so the emission peaks at 0.63 eV. Of that relaxation, 0.17 eV is the correction for the cell's size, mostly for the ions' polarisation beyond it. The motion and its forces are only those within the cell. By the forces that set off that motion, the phonons' mean energy is 31 meV, and so the Huang–Rhys factor is 17. That makes the band 0.30 eV wide at half its height in the cold, and 0.42 eV at 300 K. The two states' parabolas cross 0.19 eV up, which is the classical barrier to capture without light. Any error in HSE06's gap passes into these energies. Stiff modes rule the phonons' mean energy, so the Huang–Rhys factor is a lower bound. In our tests in GaN, this method's emission peaks were 0.15 to 0.9 eV too low.", "At a charge of 0 or above, the vacancy's holes can bond the anions around it in many ways. So further starting structures brought those anions together, or moved one towards the empty site. The most promising new structures, if any, were also relaxed in r²SCAN, and count where it finds them clearly lower. A still lower one isn't ruled out. That near the valence-band top, and at so high a charge, (+3/+2) may not lie in the gap at all, given the error of the correction for the cell's size.", "These numbers aren't settled, and are only for information. Counted from the valence-band top, the runs put the level (+2/−1) at 0.80 eV.", "With the Fermi level less than 0.21 eV below the conduction-band bottom its energy is below zero, so it would form until it had pushed the Fermi level back.", "The size correction reaches 2.4 eV, so the energy at a charge of +4 is less sure. The level (+3/+2) lies inside r²SCAN's own valence band, and would leave the gap if it moved with that edge to HSE06's. Only the nearest neighbours are listed, so longer bonds may be left out. HSE06 often makes so wide a gap too narrow, by a few tenths of an eV or, in the widest, by over 2 eV, so levels may lie further from one edge or both than is given, and one just inside the true gap may be missed. The edges' error also passes into the formation energies of charged states, and of those with a shallow or localised carrier."]}, "run_times": {"this_property": ["Our DFT code, r²SCAN single point (8 atoms, 75 k-points): 4 s on 4 vCPUs (AMD EPYC).", "Our DFT code, HSE06 single point (8 atoms, 75 k-points): 25 s on 16 vCPUs (AMD EPYC).", "Our DFT code, r²SCAN single point with band energies (8 atoms, 5×5×5 k-mesh, bands at 4 k-points): 6 s on 4 vCPUs (AMD EPYC).", "Our DFT code, r²SCAN DFPT Γ-point phonons, permittivity and Born charges with their ground state (8 atoms, 75 k-points, further k-points of its own for the field's response): 23 s on 16 vCPUs (AMD EPYC).", "pydefect, finite-size charge corrections, 40 runs: 2 to 4 s each on 4 vCPUs (AMD EPYC), summing to 1.9 min.", "Its runs, timed or not, include those on the perfect crystal, and any on an element, but not those behind its hull of competing phases."]}}